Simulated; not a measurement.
{"formula": "CuMnGaS3", "space_group": "Cm", "property": "piezoelectric response", "method": {"name": "r²SCAN, from the Berry phases and stresses of strained cells, the Born charges and the vibrations at Γ, at 0 K, with those charges from Berry phases, and with the electronic permittivity in HSE06, in its magnetic order and averaged over that order's domains", "program": "dft", "known_error": "In our tests of r²SCAN on three crystals like wurtzite, d₃₃ was 2 to 20% from the measured one, and a soft crystal's coefficients, or those whose electrons' and atoms' parts largely cancel, can be much further off; none of those tests was on a magnet."}, "notes": ["Perturbation theory here doesn't take r²SCAN with spin, so the electronic permittivity, on which k² and g rest in part, is HSE06's. In our tests HSE06's electronic permittivity was 5% below the measured one in MnO, and 7 to 25% below PBEsol+U's in four oxides.", "The coefficients are the independent ones of one structural domain, in Voigt's notation, with x along a and y in the plane of a and b. e is for a held strain, and d for a free crystal. Both change sign in the inverted crystal.", "The remaining notes are on the crystal's structure and ground state.", "r²SCAN can choose the wrong magnetic order, or give one to a crystal that really has none."], "caution": "Some of these results are doubtful; see the notes after them.", "values": {"largest_longitudinal_e_C_per_m2": 0.2, "largest_longitudinal_d_pC_per_N": 2.3, "largest_shear_d_pC_per_N": 4.6, "size_of_hydrostatic_d_pC_per_N": 0.8, "largest_longitudinal_g_mV_m_per_N": 31.5, "largest_thickness_coupling_k2_percent": 0.4, "largest_shear_thickness_coupling_k2_percent": 0.9, "largest_clamped_film_e31f_C_per_m2": 0.19, "largest_harvesting_figure_GPa": 0.48, "e_C_per_m2": {"e11": 0.14, "e12": -0.05, "e13": -0.07, "e15": 0.02, "e24": 0.08, "e26": -0.09, "e31": 0.04, "e32": -0.06, "e33": -0.16, "e35": -0.09}, "d_pC_per_N": {"d11": 2.1, "d12": -0.3, "d13": -1.7, "d15": 1.6, "d24": 1.4, "d26": -4.3, "d31": 1.1, "d32": -0.3, "d33": -1.6, "d35": -2.3}, "elastic_constants_GPa": {"C11": 127, "C12": 43.8, "C13": 59.5, "C22": 117, "C23": 57.1, "C33": 114, "C44": 35.6, "C55": 30.4, "C66": 19.4, "C15": -3.6, "C25": -8.7, "C35": 12.1, "C46": -7.6}}, "structure": {"cell": {"a": 12.643, "b": 3.772, "c": 5.437, "beta": 115.43}, "sites": [["Cu", "2a", 0, 0, 0], ["Mn", "2a", 0.3341, 0, 0.3293], ["Ga", "2a", 0.6611, 0, 0.6416], ["S", "2a", 0.1595, 0, 0.8954], ["S", "2a", 0.5026, 0, 0.2397], ["S", "2a", 0.8321, 0, 0.5958]], "relaxed_in": "r²SCAN", "starting_structure": "a calculated one, made by putting other elements into a structure from the Materials Project or the Crystallography Open Database and relaxing it with the learned potential PET-OMat"}, "ground_state": {"method": "r²SCAN", "program": "dft", "energy_above_hull_meV_per_atom": 23, "magnetic_order": "antiferromagnetic"}, "notes_on_the_results": {"notes": ["The longitudinal e is largest in size along (x, y, z) = (0.27, 0.00, 0.96), at −0.20 C/m². Of that, +0.53 comes from the electrons with the atoms held, and −0.73 from the atoms' shifts.", "A plate's most nearly longitudinal thickness vibration has a coupling k² of up to 0.4%, with the plate's normal along (x, y, z) = (0.21, 0.00, 0.98). Along it, the static permittivity with the cell held is 8.1, and the stiffness against stretching is 123 GPa. A shear thickness vibration's k² is up to 0.9%, with the normal along (x, y, z) = (0.74, 0.00, 0.68). Its motion is along (x, y, z) = (0.71, 0.00, −0.70), with an e of 0.15 C/m² in size and a stiffness at zero field of 31.5 GPa. The static permittivity along that normal is 8.1.", "In a film that its substrate holds in the plane, the transverse coefficient e₃₁,f, which is the charge on its faces for a stretch in the plane, is up to 0.19 C/m² in size, with the film's normal along (x, y, z) = (0.29, 0.00, 0.96). With that normal, e₃₁,f is +0.19 C/m² for a stretch along (x, y, z) = (0.96, 0.00, −0.29), against +0.02 for one across that. Of the +0.19, −0.41 comes from the electrons with the atoms held, and +0.60 from the atoms' shifts, to which the vibration at 279 cm⁻¹ (68% S, 17% Mn and 12% Ga, by kinetic energy) gives +0.52. The harvesting figure e₃₁,f²/ε is up to 0.48 GPa, with the normal along (x, y, z) = (0.29, 0.00, 0.96), where the film's relative permittivity is 8.1.", "In size, the largest longitudinal d is 2.3 pC/N, along (x, y, z) = (0.99, 0.00, 0.17). The largest voltage coefficient g of a plate with electrodes on its faces, which is d over the free crystal's permittivity, both along its normal, is 31.5 mV m/N, along (x, y, z) = (0.99, 0.00, 0.17). The largest shear coefficient of any cut is 4.6 pC/N in size, with the field along (x, y, z) = (0.74, 0.00, 0.67), and the shear in a plane that contains the field. The hydrostatic coefficient, which is the polarisation that an equal pressure on all sides gives, is 0.8 pC/N in size.", "The electrons' and the atoms' parts largely cancel, so e and the figures that follow from it are rough.", "For comparison, the crystal was relaxed again and calculated wholly in PBEsol, with a U of 3.9 eV on Mn. Its volume there is 0.2% smaller. Its gap on the k-mesh is then 0.79 eV. That gives a largest longitudinal e of 0.16 C/m² and d of 2.5 pC/N. That relaxation, and any run in PBEsol with phonons or Berry phases, count in this record's times, but not in its values.", "The remaining notes are on the crystal's structure and ground state.", "Without a U, the gap in r²SCAN of a compound with moments on an open d shell can be several times too narrow."]}, "run_times": {"this_property": ["r²SCAN finite-difference Γ-point phonons with their ground state (12 atoms, 100 k-points, spin-polarised): 4.8 min on 16 vCPUs (AMD EPYC).", "r²SCAN single point with Berry-phase polarisation, 50 runs (12 atoms, spin-polarised): from 16 s (150 k-points) to 55 s (210 k-points) on 16 vCPUs (AMD EPYC), summing to 26 min.", "HSE06 single point (12 atoms, 48 k-points, spin-polarised): 42 s on 16 vCPUs (AMD EPYC).", "HSE06 DFPT permittivity and Born charges with their ground state (12 atoms, 48 k-points, 288-point k-mesh for the field's response in a reduced basis, 12-point k-mesh for the exact exchange in that response, spin-polarised): 59 min on 32 vCPUs (AMD EPYC).", "PBEsol+U single point (12 atoms, 48 k-points, spin-polarised): 15 s on 4 vCPUs (AMD EPYC).", "PBEsol+U single point (12 atoms, 192 k-points, spin-polarised): 19 s on 16 vCPUs (AMD EPYC).", "PBEsol+U relaxation (12 atoms, 96 k-points, spin-polarised, 6 steps): 29 s on 16 vCPUs (AMD EPYC).", "PBEsol+U single point with band energies, 3 runs (12 atoms, 192 k-points, spin-polarised): from 18 s (bands at 15 k-points) to 52 s (bands at 274 k-points) on 16 vCPUs (AMD EPYC), summing to 93 s.", "PBEsol+U DFPT Γ-point phonons, permittivity and Born charges with their ground state (12 atoms, 100 k-points, further k-points of its own for the field's response, spin-polarised): 5.4 min on 16 vCPUs (AMD EPYC).", "PBEsol+U single point with Berry-phase polarisation, 13 runs (12 atoms, 378 k-points, spin-polarised): 30 to 38 s each on 16 vCPUs (AMD EPYC), summing to 7.0 min.", "Together these used 44 vCPU-hours."]}}